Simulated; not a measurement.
{"formula": "CaCO3", "space_group": "R-3c", "property": "the elastic constants, and the bulk, shear and Young's moduli", "method": {"name": "small strains, starting from the crystal as relaxed in revPBE+D3", "program": "our DFT code", "run_in": "revPBE+D3", "as_run": ["Our DFT code strained the relaxed crystal, in revPBE+D3."], "by_quantity": ["bulk modulus: revPBE+D3, Hill's mean"], "in_general": "The cell is strained slightly along each independent direction, its atoms are relaxed, and the elastic constants are read from the stresses, in the ground state's own method and magnetic order. The moduli are Hill's means for a dense polycrystal at 0 K. They say how a perfect crystal gives at first, and nothing of when it yields or breaks. Our DFT code, VASP or ABINIT gives the forces and stresses, and our own scripts fit the constants to them. Outside our DFT code they also relax the atoms, and they correct VASP's stress for its cutoff."}, "notes": ["Our DFT code strained the relaxed crystal, in revPBE+D3."], "structure": {"cell": {"a": 5.042, "c": 16.992}, "sites": [["Ca", "6b", 0, 0, 0], ["C", "6a", 0, 0, 0.25], ["O", "18e", 0.2572, 0, 0.25]], "relaxed_in": "revPBE+D3", "starting_structure": "a measured one from the Crystallography Open Database"}, "values": {"bulk_modulus_in_GPa": 75, "shear_modulus_in_GPa": 32, "Young's_modulus_in_GPa": 85}, "notes_on_the_results": {"notes": ["Elastic constants in GPa (atoms relaxed under strains of about 1%, x along a and y in the plane of a and b): C₁₁ = 149, C₁₂ = 58.8, C₁₃ = 54.1, C₃₃ = 80.1, C₄₄ = 33.6, C₁₄ = 18.9.", "A polycrystal, by Hill's mean: bulk modulus 75.2 GPa, shear modulus 32.2 GPa, Young's modulus 84.6 GPa, Poisson's ratio 0.31."]}, "run_times": {"this_calculation": ["Our DFT code, revPBE+D3 relaxation in a fixed cell for the elastic constants, 5 runs (10 atoms, 196 k-points): from 2 s (1 step) to 13 s (5 steps) on 4 vCPUs (AMD EPYC), summing to 54 s."]}}